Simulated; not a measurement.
{"formula": "Sc5Zr", "space_group": "Amm2", "property": "orbital make-up of the electronic states", "method": {"name": "r²SCAN, with Löwdin's projections of the states", "program": "our DFT code", "known_error": "In our tests on 61 crystals, our DFT code and VASP agreed within 0.05 eV on a centre and 1 point on a share nine times in ten, but another choice of orbitals often changes a share by 10 to 60% of itself, and typically moves a centre by 0.1 eV, or by 0.3 for an early metal's d and 0.7 for a metal's p."}, "notes": ["Our DFT code projects the states on free atoms' orbitals, made orthogonal by Löwdin's method, and our own script averages over energy, so counts and shares are approximate.", "A shell's centre is the mean energy of the middle 80% of its filled states, over all its element's atoms, and its marks are the means around their 10% and 90% points. Its count includes its share of the bonds, so a formally empty shell has one too.", "Energies are from the Fermi level, and states are counted down to −17 eV. A shell may have gaps between its marks, so its centre is a mean and needn't be a level. Weight in a distant band can pull a mark far out, and the centre too.", "Densities of states are of both spins, and are converged to about 5%, except beside narrow peaks and in dips. Those at the Fermi level are averaged over about 0.1 eV, so beside a steep edge they take in its tail.", "The rest of the states lies in shells that aren't named, such as most elements' outer s, or in no orbital, as between the atoms. Most metals' empty p shells aren't projected on, so their neighbours' counts and shares take in part of that weight.", "The d shell of Sc is wide enough to take in part of the neighbours' states, so its weight in the filled states and at the Fermi level can be too high.", "The remaining notes are on the crystal's structure and ground state.", "r²SCAN can give a metal moments that are too large, or that the real one lacks, and can choose the wrong order."], "caution": "The crystal's structure or ground state is in some doubt; see the notes after the results.", "values": {"filled_shells": {"Sc 3d": {"electrons_per_atom": 1.8, "centre_eV": -0.92, "lower_mark_eV": -2.0, "upper_mark_eV": -0.2}, "Zr 4d": {"electrons_per_atom": 3.3, "centre_eV": -1.0, "lower_mark_eV": -2.1, "upper_mark_eV": -0.2}}, "states_at_the_fermi_level_per_eV_per_atom": 1.12, "mean_states_per_eV_per_atom_in_ranges_from_the_fermi_level": {"−1.5 to 0 eV": 1.26, "−0.3 to 0 eV": 1.28, "0 to 0.3 eV": 1.11, "0 to 1.5 eV": 1.54}, "shares_at_the_fermi_level_percent": {"Sc 3d": 68, "Zr 4d": 17, "the rest": 15}, "states_at_the_fermi_level_per_eV_per_atom_of_its_element": {"Sc 3d": 0.91, "Zr 4d": 1.15}}, "structure": {"cell": {"a": 5.229, "b": 3.288, "c": 17.123}, "sites": [["Sc", "2a", 0, 0, 0], ["Sc", "2a", 0, 0, 0.331], ["Sc", "2a", 0, 0, 0.6631], ["Sc", "2b", 0.5, 0, 0.2189], ["Sc", "2b", 0.5, 0, 0.8896], ["Zr", "2b", 0.5, 0, 0.5527]], "relaxed_in": "r²SCAN", "starting_structure": "a calculated one from the Alexandria database"}, "ground_state": {"method": "r²SCAN", "program": "our DFT code", "energy_above_hull_meV_per_atom": 19, "magnetic_order": "ferrimagnetic", "kind_of_order_is_decided_in_this_method": false}, "notes_on_the_results": {"notes": ["Within 1.5 eV of the Fermi level the density of states, per eV and atom and averaged over about 0.1 eV, is highest (2.29) at +1.30 eV. Within 1.5 eV of the Fermi level it is lowest (0.85) at the lower end of that range.", "The remaining notes are on the crystal's structure and ground state.", "Another structure of this formula, one from Alexandria in space group Cm, lies 10 meV per atom below the crystal.", "The magnetic order is undecided, since the lowest states are too close to rank with confidence."]}, "run_times": {"this_property": ["Our DFT code, r²SCAN single point with density of states (12 atoms, 11×11×11 k-mesh, 20×20×20 k-mesh for the density of states, spin-polarised): 14 min on 16 vCPUs (AMD EPYC)."]}}